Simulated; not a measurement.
{"formula": "AlPO4", "space_group": "P6_3mc", "property": "orbital make-up of the electronic states", "method": {"name": "r²SCAN, with Löwdin's projections of the states", "program": "our DFT code", "known_error": "In our tests on 61 crystals, our DFT code and VASP agreed within 0.05 eV on a centre and 1 point on a share nine times in ten, but another choice of orbitals often changes a share by 10 to 60% of itself, and typically moves a centre by 0.1 eV, or by 0.3 for an early metal's d and 0.7 for a metal's p."}, "notes": ["Our DFT code projects the states on free atoms' orbitals, made orthogonal by Löwdin's method, and our own script averages over energy, so counts and shares are approximate.", "A shell's centre is the mean energy of the middle 80% of its filled states, over all its element's atoms, and its marks are the means around their 10% and 90% points. Its count includes its share of the bonds, so a formally empty shell has one too.", "What a shell has below the lowest energy that is counted, as in the 2s bands of N, O and F, is left out, so its count can be short.", "Energies are from the valence-band top, and states are counted down to −12 eV. A shell may have gaps between its marks, so its centre is a mean and needn't be a level. Weight in a distant band can pull a mark far out, and the centre too.", "The shares of the highest filled and the lowest empty state are means over any states that are degenerate with them. Those within 0.3 eV can differ, since a flatter band nearby can outweigh that state.", "The remaining notes are on the crystal's structure and ground state.", "The gap in r²SCAN is typically 20 to 30% too narrow, by our tests."], "caution": "Some of these results are doubtful; see the notes after them.", "structure": {"cell": {"a": 5.299, "c": 8.641}, "sites": [["Al", "2b", "1/3", "2/3", 0], ["P", "2b", "1/3", "2/3", 0.3753], ["O", "2b", "1/3", "2/3", 0.1996], ["O", "6c", 0.4893, 0.5107, 0.4339]], "relaxed_in": "r²SCAN", "starting_structure": "a calculated one from the Materials Project"}, "values": {"filled_shells": {"Al 3p": {"electrons_per_atom": 0.7, "centre_eV": -4.57, "lower_mark_eV": -7.9, "upper_mark_eV": -1.4}, "P 3p": {"electrons_per_atom": 1.0, "centre_eV": -5.36, "lower_mark_eV": -6.9, "upper_mark_eV": -2.3}, "O 2p": {"electrons_per_atom": 5.2, "centre_eV": -2.84, "lower_mark_eV": -7.0, "upper_mark_eV": -0.4}}, "shares_within_0.3_eV_of_the_valence_band_top_percent": {"O 2p": 99, "the rest": 1}, "shares_within_0.3_eV_of_the_conduction_band_bottom_percent": {"Al 3p": 10, "O 2p": 1, "P 3p": 1, "the rest": 88}, "shares_of_the_highest_filled_state_percent": {"O 2p": 100}, "shares_of_the_lowest_empty_state_percent": {"the rest": 100}}, "ground_state": {"method": "r²SCAN", "program": "our DFT code", "energy_above_hull_meV_per_atom": 25, "magnetic_order": "none"}, "notes_on_the_results": {"notes": ["The rest of the states lies in shells that aren't named, such as most elements' outer s, or in no orbital, as between the atoms. At the conduction-band bottom it is so large that the named shells are a poor description.", "The remaining notes are on the crystal's structure and ground state.", "The crystal lies 25 meV per atom above another structure of this formula, a measured one (COD 9010367) in space group P3_121."]}, "run_times": {"this_property": ["Our DFT code, r²SCAN single point with density of states (12 atoms, 108 k-points, 1,008-point k-mesh for the density of states): 9 s on 16 vCPUs (AMD EPYC)."]}}